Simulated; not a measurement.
{"material": "amorphous SiO₂/largely crystalline HfO₂ with an oxide layer of 50% Sr and 50% Zr, at 10.9×10¹⁴ cations/cm²", "family": "thinner and thicker dipole layers between amorphous silica and largely crystalline hafnia", "design": {"dopant": "Zr", "codopant": "Sr", "share": 50, "cations": 12}, "added_cations_1e14_per_cm2": {"Sr": 5.44, "Zr": 5.44}, "method": "Learned potentials made this structure. NEP89 quenched the two films, and PET-MAD relaxed them, and then, with every mass set to 25 u, melted the middle of the stack at 5000 K, held it at 3200 K for 4.5 ps, cooled it to 1400 K in 9 ps and then to 100 K, and relaxed it. r²SCAN at 500 eV (PAW, Γ point, dipole correction) then relaxed it for up to 12 steps, towards 0.12 eV/Å. Atoms tagged 0 stayed where the potentials put them, and those tagged 2 moved as one body. The undoped stacks' and crystalline oxides' values were calculated beforehand in the DFT code, with the same PAW files. A threshold shift is the vacuum step of a blank, which is the same stack with a layer of HfO₂, less this stack's. The blank's layer has as many cations as this one. What HSE06 adds to the blank is taken from a blank with eight. No cell was tested for whether bonds still join the silica to the hafnia.", "check_against_measurements": "At this dose the method failed its check. With La, Al and Y, mean shifts from the blank were 0.37 V off, where predicting no shift gives 0.29, though the three came out in the measured order. From the stack with no layer, which wasn't the check's zero, they were 0.20 V off. The measured values were interpolated or scaled from other doses, and the other elements and quantities are unchecked at this one. Measured with Sr alone, in other stacks: the most negative of five caps of unknown dose (Kirsch et al., Applied Physics Letters, 2008), whose shifts were 0.25 to 0.6 V in size (Sivasubramani et al., VLSI Symposium 2007). No measured shift was compared for Zr.", "limits": "There is no silicon channel, gate metal or fixed charge, and the layer was put at the interface by hand. The potentials have no explicit long-range electrostatics. PET-MAD's energies favour large dipoles more than r²SCAN's do, so it probably exaggerates differences between layers. The slab's free faces can set its gap. The melt's height is fixed by an assumed volume for each oxide, which the added thickness mostly repeats.", "note": "This is one small glass. Its step scatters from glass to glass by 0.6 to 1.2 V, depending on the layer, so only the mean of many is a prediction. A state's shares are as the DFT code divides it among the atoms, and another division would give other shares.", "zero_of_the_shifts": "The blank only adds HfO₂ to HfO₂, which should shift nothing, yet its vacuum step lies 0.41 ± 0.05 V from that of the stack with no layer, for an unknown cause. So the zero of these shifts is unsure by about that much, and those from the blank were mostly more negative than the measured ones.", "threshold_shift_of_all_cells_V": {"mean": -0.906, "standard_error": 0.074, "cells": 127, "mean_from_the_stack_with_no_layer": -0.501}, "r2SCAN": {"vacuum_step_hafnia_less_silica_eV": -3.516, "slab_gap_eV": 2.063, "highest_filled_state_shares": {"O": 0.96, "Si": 0.03, "Hf": 0.0, "Sr": 0.0, "Zr": 0.01}, "lowest_empty_state_shares": {"O": 0.4, "Si": 0.0, "Hf": 0.59, "Sr": 0.0, "Zr": 0.01}, "threshold_shift_V": 1.83, "largest_force_left_eV_per_angstrom": 0.067, "dopants": {"Sr": {"effective_coordination_number": 5.03, "oxygen_bond_angstrom": 2.523, "share_of_its_oxygens_on_Si": 0.44, "share_of_its_oxygens_on_Hf": 0.44}, "Zr": {"effective_coordination_number": 4.81, "oxygen_bond_angstrom": 2.069, "share_of_its_oxygens_on_Si": 0.32, "share_of_its_oxygens_on_Hf": 0.54}}, "Si_O_Si_bridges": 42, "oxygens_on_one_Si": 13, "O_O_bonds": 0}, "structure_from_the_learned_potentials": {"cell_angstrom": [10.5, 10.5, 31.0], "elements": "O O O O O Si O Si O O O O Si O Si O Si O Si O O O O Si O Si Si Si O Si O O O Si O Si Si O Si Si O O Si O O Si O Si O O O O O O O Si Si O O O O Si O O O O O O Si O O Si O Hf O O O O Hf Hf O O Hf O O Hf O O Hf O Hf O O O O O Hf O Hf O O O O O O O Hf O O O Hf Hf Hf O O Hf O Hf Hf O O O Hf Hf Hf O O O O O O Hf Hf Hf O O Hf O O O O O O Hf Sr O O O Zr O O O O Zr O Sr Zr Sr Zr Sr Zr Sr Sr O O Zr O O O O O O O O", "tags": "000101110101011001100000000101101110000000101101110011000101111110111101122221211211221121212222121122221221211221121212221111222112111211111212111111111111111111111111111111", "positions_angstrom": [[1.98, 3.914, 8.184], [7.871, 2.614, 8.302], [5.545, 5.747, 6.806], [6.549, 9.389, 10.574], [4.013, 0.08, 6.226], [2.81, 1.131, 10.002], [3.971, 4.983, 10.762], [3.35, 6.95, 13.997], [9.98, 6.447, 5.424], [0.167, 4.484, 13.623], [4.756, 4.007, 8.574], [9.609, 1.836, 11.072], [0.583, 4.335, 8.914], [7.426, 1.39, 10.312], [5.966, 0.652, 14.21], [0.914, 9.46, 9.164], [7.845, 2.907, 6.687], [3.122, 5.496, 14.668], [1.535, 9.21, 10.628], [8.814, 4.104, 6.166], [8.344, 1.584, 5.852], [6.611, 7.559, 8.483], [1.002, 4.284, 5.77], [5.262, 9.753, 6.842], [1.362, 9.98, 6.65], [8.335, 0.04, 6.374], [10.143, 5.045, 6.265], [7.004, 3.668, 14.528], [5.351, 8.254, 6.219], [7.099, 4.374, 11.544], [7.614, 4.119, 13.094], [2.798, 0.661, 8.478], [0.078, 1.345, 13.247], [7.059, 0.24, 11.356], [4.433, 0.749, 14.858], [9.176, 7.733, 6.063], [5.084, 4.227, 7.004], [10.095, 8.07, 7.359], [2.203, 3.553, 6.596], [0.196, 9.522, 7.715], [6.27, 3.27, 6.436], [4.989, 9.603, 8.429], [4.507, 7.897, 16.535], [9.394, 0.018, 7.629], [8.408, 10.304, 12.218], [4.627, 3.61, 10.133], [2.123, 1.965, 6.291], [4.799, 6.29, 11.246], [0.388, 9.814, 11.686], [5.9, 3.42, 11.113], [6.756, 10.362, 6.713], [8.835, 9.25, 5.445], [4.753, 7.521, 10.211], [5.952, 0.54, 12.568], [10.26, 2.956, 9.086], [2.582, 0.539, 6.878], [6.294, 7.138, 6.936], [1.829, 7.719, 10.942], [7.734, 7.048, 6.255], [6.419, 5.893, 11.532], [8.319, 4.028, 10.559], [9.851, 0.556, 12.046], [8.138, 3.905, 15.75], [4.195, 6.83, 12.63], [2.871, 10.193, 10.843], [10.331, 5.324, 7.867], [4.051, 2.121, 10.236], [0.796, 4.775, 10.499], [8.71, 2.55, 9.768], [6.036, 7.94, 17.015], [3.7, 4.014, 6.188], [5.73, 8.558, 9.45], [0.548, 2.695, 19.705], [1.823, 7.407, 24.048], [5.321, 0.724, 25.576], [0.073, 1.037, 23.749], [5.32, 3.531, 25.514], [1.824, 4.992, 21.787], [8.824, 2.156, 24.043], [6.946, 3.815, 21.518], [3.537, 2.476, 19.937], [1.821, 0.724, 25.571], [3.55, 3.874, 21.364], [3.001, 3.218, 16.899], [5.325, 8.784, 25.522], [5.324, 7.408, 24.052], [6.649, 2.101, 14.626], [8.602, 1.608, 18.146], [3.574, 10.072, 25.147], [1.769, 7.651, 21.955], [0.075, 10.074, 25.145], [3.943, 10.496, 20.422], [3.573, 1.038, 23.756], [8.824, 5.971, 25.573], [5.318, 5.97, 25.575], [7.077, 8.816, 23.57], [1.925, 1.117, 20.285], [0.073, 6.29, 23.754], [10.081, 4.79, 15.426], [2.903, 4.917, 19.485], [1.822, 5.97, 25.569], [3.573, 6.291, 23.753], [1.819, 3.531, 25.508], [7.072, 6.292, 23.76], [7.001, 2.732, 19.787], [3.566, 3.56, 23.558], [0.07, 4.82, 25.138], [5.375, 2.387, 21.874], [0.073, 8.811, 23.567], [7.425, 7.681, 19.776], [0.137, 3.809, 21.391], [3.569, 4.821, 25.14], [5.322, 2.156, 24.046], [3.345, 7.634, 19.89], [5.362, 8.075, 21.851], [7.074, 10.074, 25.152], [5.339, 4.92, 21.172], [1.822, 2.156, 24.04], [7.207, 8.839, 21.39], [1.826, 8.782, 25.517], [8.822, 3.532, 25.512], [0.068, 3.562, 23.555], [1.788, 6.428, 20.3], [5.266, 1.368, 19.816], [0.042, 9.096, 21.431], [8.872, 7.6, 21.894], [7.071, 3.565, 23.56], [7.073, 1.041, 23.762], [8.825, 8.783, 25.525], [8.806, 10.133, 21.672], [9.75, 9.782, 16.92], [7.071, 4.821, 25.144], [7.569, 3.534, 17.815], [3.497, 8.851, 21.445], [10.489, 0.159, 19.873], [8.828, 0.725, 25.573], [8.985, 6.404, 20.064], [1.799, 2.439, 21.908], [0.205, 5.179, 19.732], [8.715, 4.92, 21.42], [1.608, 0.504, 15.814], [3.582, 8.814, 23.566], [5.171, 1.02, 17.886], [8.824, 7.41, 24.053], [5.398, 6.31, 19.073], [6.871, 0.021, 20.133], [9.394, 6.601, 15.132], [2.027, 0.867, 18.274], [1.44, 3.959, 18.047], [5.754, 4.135, 17.542], [3.554, 9.155, 16.899], [8.115, 5.171, 18.679], [4.525, 7.732, 14.901], [0.194, 0.917, 17.253], [1.778, 10.12, 21.64], [0.771, 8.007, 16.13], [8.702, 1.129, 20.198], [2.372, 0.432, 13.353], [3.439, 0.687, 16.686], [7.295, 9.996, 17.291], [0.877, 3.093, 12.067], [0.403, 6.542, 12.192], [7.041, 7.536, 14.533], [0.91, 5.493, 16.895], [1.555, 1.837, 10.618], [4.19, 4.657, 16.129], [0.077, 3.013, 16.836], [3.925, 6.456, 17.101], [8.906, 2.416, 21.775], [6.755, 9.944, 14.913], [1.988, 7.789, 14.004], [0.115, 7.716, 19.894], [5.774, 4.653, 14.848], [2.453, 2.779, 12.981]]}, "structure_after_r2SCAN": {"cell_angstrom": [10.5, 10.5, 31.0], "elements": "O O O O O Si O Si O O O O Si O Si O Si O Si O O O O Si O Si Si Si O Si O O O Si O Si Si O Si Si O O Si O O Si O Si O O O O O O O Si Si O O O O Si O O O O O O Si O O Si O Hf O O O O Hf Hf O O Hf O O Hf O O Hf O Hf O O O O O Hf O Hf O O O O O O O Hf O O O Hf Hf Hf O O Hf O Hf Hf O O O Hf Hf Hf O O O O O O Hf Hf Hf O O Hf O O O O O O Hf Sr O O O Zr O O O O Zr O Sr Zr Sr Zr Sr Zr Sr Sr O O Zr O O O O O O O O", "tags": "000101110101011001100000000101101110000000101101110011000101111110111101122221211211221121212222121122221221211221121212221111222112111211111212111111111111111111111111111111", "positions_angstrom": [[1.98, 3.914, 8.184], [7.871, 2.614, 8.302], [5.545, 5.747, 6.806], [6.556, 9.329, 10.576], [4.013, 0.08, 6.226], [2.817, 1.116, 9.993], [3.961, 4.977, 10.767], [3.354, 7.159, 13.798], [9.98, 6.447, 5.424], [0.131, 4.631, 13.449], [4.756, 4.007, 8.574], [9.595, 1.857, 11.084], [0.583, 4.335, 8.914], [7.468, 1.348, 10.238], [6.018, 0.789, 14.067], [0.914, 9.46, 9.164], [7.845, 2.907, 6.687], [3.107, 5.718, 14.498], [1.573, 9.196, 10.601], [8.814, 4.104, 6.166], [8.344, 1.584, 5.852], [6.611, 7.559, 8.483], [1.002, 4.284, 5.77], [5.262, 9.753, 6.842], [1.362, 9.98, 6.65], [8.335, 0.04, 6.374], [10.143, 5.045, 6.265], [7.012, 3.81, 14.336], [5.351, 8.254, 6.219], [7.109, 4.428, 11.398], [7.67, 4.26, 12.94], [2.798, 0.661, 8.478], [0.062, 1.33, 13.25], [7.095, 0.213, 11.277], [4.486, 0.904, 14.688], [9.176, 7.733, 6.063], [5.084, 4.227, 7.004], [10.095, 8.07, 7.359], [2.203, 3.553, 6.596], [0.196, 9.522, 7.715], [6.27, 3.27, 6.436], [4.989, 9.603, 8.429], [4.545, 8.105, 16.331], [9.394, 0.018, 7.629], [8.435, 10.256, 12.155], [4.616, 3.608, 10.123], [2.123, 1.965, 6.291], [4.792, 6.313, 11.132], [0.423, 9.813, 11.665], [5.915, 3.424, 11.079], [6.756, 10.362, 6.713], [8.835, 9.25, 5.445], [4.674, 7.525, 10.092], [5.981, 0.598, 12.448], [10.26, 2.956, 9.086], [2.582, 0.539, 6.878], [6.294, 7.138, 6.936], [1.868, 7.7, 10.897], [7.734, 7.048, 6.255], [6.427, 5.937, 11.341], [8.336, 4.05, 10.456], [9.872, 0.552, 12.021], [8.142, 4.092, 15.544], [4.335, 6.942, 12.536], [2.92, 10.162, 10.805], [10.331, 5.324, 7.867], [4.037, 2.125, 10.256], [0.803, 4.79, 10.483], [8.725, 2.54, 9.728], [6.089, 8.098, 16.774], [3.7, 4.014, 6.188], [5.719, 8.551, 9.419], [0.586, 2.962, 19.462], [1.947, 7.732, 23.731], [5.445, 1.049, 25.259], [0.197, 1.363, 23.432], [5.444, 3.856, 25.197], [1.92, 5.308, 21.489], [8.948, 2.482, 23.726], [7.048, 4.118, 21.213], [3.645, 2.742, 19.648], [1.945, 1.05, 25.254], [3.638, 4.18, 21.029], [3.01, 3.432, 16.664], [5.448, 9.109, 25.205], [5.448, 7.733, 23.736], [6.704, 2.239, 14.459], [8.662, 1.83, 17.885], [3.698, 10.398, 24.83], [1.884, 7.943, 21.634], [0.199, 10.4, 24.828], [4.046, 10.773, 20.117], [3.696, 1.364, 23.439], [8.947, 6.297, 25.256], [5.442, 6.296, 25.259], [7.201, 9.141, 23.254], [2.031, 1.403, 20.008], [0.197, 6.616, 23.437], [10.052, 5.004, 15.208], [2.995, 5.162, 19.211], [1.945, 6.296, 25.252], [3.696, 6.616, 23.436], [1.943, 3.856, 25.192], [7.196, 6.617, 23.444], [7.114, 2.99, 19.53], [3.69, 3.886, 23.242], [0.194, 5.145, 24.821], [5.493, 2.691, 21.582], [0.196, 9.136, 23.251], [7.558, 8.003, 19.436], [0.224, 4.124, 21.091], [3.693, 5.146, 24.823], [5.446, 2.482, 23.73], [3.483, 7.895, 19.592], [5.486, 8.365, 21.554], [7.198, 10.399, 24.835], [5.444, 5.215, 20.882], [1.946, 2.481, 23.723], [7.323, 9.128, 21.069], [1.95, 9.107, 25.2], [8.946, 3.858, 25.195], [0.192, 3.887, 23.238], [1.906, 6.717, 19.973], [5.372, 1.65, 19.527], [0.155, 9.381, 21.095], [8.993, 7.89, 21.571], [7.195, 3.89, 23.244], [7.197, 1.367, 23.445], [8.948, 9.108, 25.208], [8.916, 10.417, 21.382], [9.791, 9.979, 16.742], [7.195, 5.147, 24.828], [7.618, 3.757, 17.564], [3.617, 9.128, 21.12], [10.595, 0.42, 19.608], [8.952, 1.05, 25.256], [9.091, 6.692, 19.727], [1.918, 2.75, 21.608], [0.303, 5.459, 19.436], [8.806, 5.234, 21.109], [1.68, 0.594, 15.604], [3.706, 9.14, 23.249], [5.275, 1.273, 17.624], [8.948, 7.736, 23.736], [5.543, 6.549, 18.753], [6.961, 0.301, 19.872], [9.355, 6.8, 14.839], [2.058, 1.175, 18.012], [1.447, 4.197, 17.769], [5.804, 4.346, 17.336], [3.66, 9.383, 16.791], [8.186, 5.42, 18.399], [4.495, 7.995, 14.705], [0.251, 1.118, 16.933], [1.896, 10.397, 21.341], [0.718, 8.238, 15.786], [8.816, 1.414, 19.918], [2.435, 0.548, 13.174], [3.51, 0.879, 16.482], [7.358, 10.128, 17.113], [0.84, 3.151, 12.019], [0.252, 6.634, 11.986], [6.992, 7.744, 14.176], [0.903, 5.735, 16.646], [1.568, 1.774, 10.688], [4.198, 4.855, 15.898], [0.084, 3.247, 16.601], [3.964, 6.662, 16.883], [9.01, 2.725, 21.497], [6.812, 10.099, 14.784], [2.002, 8.002, 13.772], [0.232, 7.998, 19.56], [5.762, 4.776, 14.618], [2.386, 2.918, 12.994]]}, "run_times": ["melt and quench of 2 cells with the learned potential PET-MAD, 64 runs (174 atoms): 2,868 to 5,263 s each on 4 vCPUs (AMD EPYC, Intel Xeon).", "r²SCAN relaxation, 127 runs (174 atoms): 126 to 1,047 s each on 16 vCPUs (AMD EPYC, Intel Xeon).", "HSE06 single point, 4 runs (174 atoms): 421 to 773 s each on 16 vCPUs (AMD EPYC)."]}